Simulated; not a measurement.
{"formula": "Bi3ScO7", "space_group": "C222_1", "property": "plasma frequency and Fermi velocity", "method": {"name": "r²SCAN", "program": "The DFT code and BoltzTraP2 26.3.1", "known_error": "In our tests on 28 metals, its plasma frequencies missed the measured ones by 13% in the median and were mostly too high, most of all in the magnets Fe and FeSn, at 1.7 and 2.6 times the measured."}, "notes": ["BoltzTraP2 interpolated the bands from 779 irreducible k-points. The sums over the Fermi surface are at 300 K, without spin–orbit coupling. The plasma frequency is Drude's, unscreened. All electrons are taken to have one mean free path λ, which isn't calculated. Correlations that make electrons heavier are left out."], "caution": "Some of these results are doubtful; see the notes after them.", "values": {"plasma_frequency_eV": 0.56, "rms_fermi_velocity_1e5_m_per_s": 1.78, "resistivity_times_mean_free_path_1e-16_ohm_m2": 300, "lowest_plasma_frequency_eV": 0.29, "highest_plasma_frequency_eV": 0.8, "resistivity_times_mean_free_path_along_best_axis_1e-16_ohm_m2": 163, "resistivity_times_mean_free_path_along_worst_axis_1e-16_ohm_m2": 778}, "structure": {"cell": {"a": 7.759, "b": 10.566, "c": 7.603}, "sites": [["Bi", "4a", 0.0443, 0, 0], ["Bi", "8c", 0.231, 0.2663, 0.7655], ["Sc", "4a", 0.5089, 0, 0], ["O", "4b", 0, 0.148, 0.25], ["O", "4b", 0, 0.5857, 0.25], ["O", "4b", 0, 0.8496, 0.25], ["O", "8c", 0.1937, 0.3584, 0.0417], ["O", "8c", 0.2146, 0.386, 0.445]], "relaxed_in": "r²SCAN", "starting_structure": "a calculated one from the Alexandria database"}, "ground_state": {"method": "r²SCAN", "program": "dft", "energy_above_hull_meV_per_atom": 91, "magnetic_order": "none"}, "notes_on_the_results": {"notes": ["The plasma frequency is 0.80 eV along a, 0.46 along b and 0.29 along c, with a root mean square of 0.56.", "The resistivity times λ is 163 × 10⁻¹⁶ Ω m² along a, 389 along b and 778 along c, with a harmonic mean of 300.", "In this method it has few carriers, whose number rests on a slight overlap of the bands, so these figures are only rough.", "The remaining notes are on the crystal's structure and ground state.", "The ground state's bands, in r²SCAN, touch or overlap only slightly, and that functional can close a real gap."]}, "run_times": {"this_property": ["r²SCAN single point with band energies, 7 runs (22 atoms, 144 k-points): from 14 s (bands at 50 k-points) to 1.9 min (bands at 779 k-points) on 16 vCPUs (AMD EPYC), summing to 6.9 min.", "BoltzTraP2, band interpolation and Boltzmann transport, 4 runs (22 atoms, 4 bands): from 2 s (50 irreducible k-points) to 5 s (779 irreducible k-points) on 4 vCPUs (AMD EPYC), summing to 12 s.", "Together these used 1.8 vCPU-hours."]}}